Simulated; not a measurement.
{"formula": "Sr2In2O5", "space_group": "C2/m", "property": "point defect", "of": {"defect": "Sr vacancy"}, "method": {"name": "HSE06 supercell at one k-point, with the atoms held where r²SCAN left them after a search in PBEsol, and corrected for its size", "program": "VASP 6.6.1, with our DFT code for the band gap and the permittivities, and pydefect 0.10.1 for the correction", "known_error": "This sort of defect wasn't checked systematically, but donors' levels deeper than 0.1 eV were 0.3 eV from measured ones on average, and anion vacancies' 0.5 eV; it binds localised holes less deeply than our study in r²SCAN, by up to 2 eV in the widest gaps."}, "notes": ["Charges from +4 to −2 were calculated, in a supercell of 72 atoms whose images lie 10.6 Å apart. There, at one mean-value k-point, away from Γ, VASP relaxed 47 defect structures with PBEsol, and then, with r²SCAN, the best at each charge that the defect held. A relaxation stops, often at its first step in the second functional, once it is predicted to gain under 4 meV more in the first or 8 meV in the second, and that gain is counted. One that runs out of steps may have up to 50 meV left. The size correction (after Kumagai and Oba) uses a static permittivity of 10.8 to 18.6 by axis.", "At a charge of 0 or above, the vacancy's holes can bond the anions around it in many ways. So further starting structures brought those anions together, or moved one towards the empty site. The most promising new structures, if any, were also relaxed in r²SCAN, and count where it finds them clearly lower. A still lower one isn't ruled out.", "Only the nearest neighbours are listed, so longer bonds may be left out.", "The remaining notes are on the crystal's structure and ground state.", "The gap of an oxide of Zn, Cd, In or tetravalent Sn in r²SCAN is often half the real one."], "caution": "Some of these results are doubtful; see the notes after them.", "structure": {"cell": {"a": 11.621, "b": 4.124, "c": 6.694, "beta": 123.84}, "sites": [["Sr", "4i", 0.3756, 0, 0.7252], ["In", "4i", 0.1117, 0, 0.8079], ["O", "2a", 0, 0, 0], ["O", "4i", 0.122, 0, 0.4998], ["O", "4i", 0.3497, 0, 0.0836]], "relaxed_in": "r²SCAN", "starting_structure": "a calculated one from the Alexandria database"}, "values": {"host_band_gap_eV": 3.03, "stable_charges": [2, 0, -2], "further_charges_may_be_stable": true, "transition_levels": [{"charges": "+2/0", "above_valence_band_eV": 0.47, "below_conduction_band_eV": 2.56}, {"charges": "0/-2", "above_valence_band_eV": 0.91, "below_conduction_band_eV": 2.12}]}, "ground_state": {"method": "r²SCAN", "program": "our DFT code", "energy_above_hull_meV_per_atom": 87, "magnetic_order": "none"}, "notes_on_the_results": {"notes": ["VASP then ran HSE06 on four of the defect's structures and on the perfect cell, with the atoms held. Those are the states that were stable in r²SCAN or might become so, and the hybrid hasn't tested any other charge. The valence-band top is the perfect cell's highest level, moved by r²SCAN's step from its k-point to the true top, and the gap of 3.0 eV is HSE06's by our DFT code.", "As the Fermi level rises through the gap, the defect's charge goes from +2 to 0, then −2. (+2/0) lies 0.47 eV above the valence-band top and 2.56 eV below the conduction-band bottom. It takes more than one electron at once, and there the charge +1 lies at most 0.47 eV higher (which is what a free hole adds to the charge of 0), so the size of any negative U isn't known. (0/−2) lies 0.91 eV above the valence-band top and 2.12 eV below the conduction-band bottom. It takes more than one electron at once, but there the charge −1 lies 0.02 eV higher, so near that a negative U isn't shown.", "Counting from the valence-band top, the study from r²SCAN's energies, in the same gap, has (+2/0) at 0.38 eV; (0/−1) unsettled at 0.42 eV; (−1/−2) at 1.26 eV. That study's energy at a charge of −1 isn't plain r²SCAN's, whose self-interaction tends to spread a carrier. The trapped hole's energy is taken from its orbital, as calculated in the same structure without that carrier.", "At a charge of −2, its 7 nearest O (at first 2.45 to 2.70 Å away) move about 0.15 Å outwards. At a charge of 0, one O atom nearby moves 1.0 Å, and then has 1 O at 1.57 Å. At a charge of +2, one O atom nearby moves 1.1 Å, and then has 1 O at 1.55 Å, while one other O atom moves 1.0 Å, and 4 atoms have between them formed 2 O–O bonds of 1.55 Å.", "At a charge of 0, HSE06 leaves a force of 1.3 eV/Å, net of any in the perfect cell, on an atom, so that state might gain up to some tenths of an eV by relaxing. With self-interaction taken out, the study in r²SCAN traps a hole 1.26 eV from the valence-band top, at a charge of −1. Methods can differ by half an eV or more on such a carrier, even on one structure.", "In the study in r²SCAN, the last hole at a charge of +2 is bound hardly more deeply, if at all, than one that traps itself in the perfect crystal, which gains 0.55 eV with its self-interaction avoided. So it may belong or pass to the host, and that charge may not be stable. HSE06 often makes so wide a gap too narrow, by a few tenths of an eV or, in the widest, by over 2 eV, so levels may lie further from one edge or both than is given, and one just inside the true gap may be missed.", "The remaining notes are on the crystal's structure and ground state.", "Another structure of this formula, a measured one (COD 2002271) in space group Ima2, lies 41 meV per atom below the crystal."]}, "run_times": {"this_property": ["Our DFT code, r²SCAN single point (9 atoms, 72 k-points): 4 s on 4 vCPUs (AMD EPYC).", "Our DFT code, HSE06 single point with band energies (9 atoms, 72 k-points, bands at 3 k-points): 80 s on 16 vCPUs (Intel Xeon).", "Our DFT code, r²SCAN single point with band energies (9 atoms, 135 k-points, bands at 4 k-points): 4 s on 4 vCPUs (AMD EPYC).", "Our DFT code, r²SCAN DFPT Γ-point phonons, permittivity and Born charges with their ground state (9 atoms, 120 k-points, further k-points of its own for the field's response): 32 s on 16 vCPUs (AMD EPYC).", "pydefect, finite-size charge corrections, 48 runs: 1 to 3 s each on 4 vCPUs (AMD EPYC), summing to 1.7 min.", "Its runs, timed or not, include those on the perfect crystal, and the semilocal search for the defect's structures."]}}